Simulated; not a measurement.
{"formula": "Ca3Ni3Zn", "space_group": "Cmcm", "property": "plasma frequency and Fermi velocity", "method": {"name": "r²SCAN", "program": "The DFT code and BoltzTraP2 26.3.1", "known_error": "In our tests on 28 metals, its plasma frequencies missed the measured ones by 13% in the median and were mostly too high, most of all in the magnets Fe and FeSn, at 1.7 and 2.6 times the measured."}, "notes": ["BoltzTraP2 interpolated the bands from 949 irreducible k-points. The sums over the Fermi surface are at 300 K, without spin–orbit coupling. The plasma frequency is Drude's, unscreened. All electrons are taken to have one mean free path λ, which isn't calculated. Correlations that make electrons heavier are left out."], "values": {"plasma_frequency_eV": 3.19, "rms_fermi_velocity_1e5_m_per_s": 3.87, "resistivity_times_mean_free_path_1e-16_ohm_m2": 20.1, "lowest_plasma_frequency_eV": 3.01, "highest_plasma_frequency_eV": 3.46, "resistivity_times_mean_free_path_along_best_axis_1e-16_ohm_m2": 17.9, "resistivity_times_mean_free_path_along_worst_axis_1e-16_ohm_m2": 21.8}, "structure": {"cell": {"a": 4.164, "b": 10.297, "c": 12.848}, "sites": [["Ca", "4c", 0, 0.0091, 0.25], ["Ca", "8f", 0, 0.2778, 0.6055], ["Ni", "4c", 0, 0.3261, 0.25], ["Ni", "8f", 0, 0.4334, 0.0856], ["Zn", "4a", 0, 0, 0]], "relaxed_in": "r²SCAN", "starting_structure": "a calculated one from the Alexandria database"}, "ground_state": {"method": "r²SCAN", "program": "dft", "energy_above_hull_meV_per_atom": 5, "magnetic_order": "none"}, "notes_on_the_results": {"notes": ["The plasma frequency is 3.46 eV along a, 3.08 along c and 3.01 along b, with a root mean square of 3.19. On their own k-mesh, these sums have 0.51 states per eV and atom at the Fermi level.", "The resistivity times λ is 17.9 × 10⁻¹⁶ Ω m² along a, 21.0 along c and 21.8 along b, with a harmonic mean of 20.1."]}, "run_times": {"this_property": ["r²SCAN single point with band energies, 7 runs (14 atoms, 160 k-points): from 17 s (bands at 60 k-points) to 45 s (bands at 949 k-points) on 16 vCPUs (AMD EPYC), summing to 3.9 min.", "BoltzTraP2, band interpolation and Boltzmann transport, 4 runs (14 atoms, 8 bands): from 3 s (60 irreducible k-points) to 7 s (949 irreducible k-points) on 4 vCPUs (Intel Xeon), summing to 18 s.", "Together these used 63 vCPU-minutes."]}}